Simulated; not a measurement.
{"material": "amorphous SiO₂/largely crystalline HfO₂ with an oxide layer of 75% Ti and 25% Nb", "family": "dipole layers between amorphous silica and largely crystalline hafnia", "design": {"dopant": "Ti", "codopant": "Nb", "share": 25}, "added_cations_1e14_per_cm2": {"Nb": 1.81, "Ti": 5.44}, "method": "Learned potentials made this structure. NEP89 quenched the two films, and PET-MAD relaxed them, and then, with every mass set to 25 u, melted the middle of the stack at 5000 K, held it at 3200 K for 4.5 ps, cooled it to 1400 K in 9 ps and then to 100 K, and relaxed it. r²SCAN at 500 eV (PAW, Γ point, dipole correction) then relaxed it for up to 12 steps, towards 0.12 eV/Å. Atoms tagged 0 stayed where the potentials put them, and those tagged 2 moved as one body. The undoped stacks' and crystalline oxides' values were calculated beforehand in the DFT code, with the same PAW files. A threshold shift is the vacuum step of a blank, which is the same stack with a layer of HfO₂, less this stack's.", "check_against_measurements": "This method missed its check: for six elements, differences between mean shifts were 0.32 V off, where 0.25 was allowed and predicting no change gives 0.44. That supports a large change's direction, and not its size. The other quantities are unchecked. No measured shift was compared for Nb. Measured with Ti alone, in other stacks: about +0.25 V for 1 nm of its oxide (Maeng et al., Applied Physics Letters 96, 082905, 2010).", "limits": "There is no silicon channel, gate metal or fixed charge, and the layer was put at the interface by hand. The potentials have no explicit long-range electrostatics. PET-MAD's energies favour large dipoles more than r²SCAN's do, so it probably exaggerates differences between layers. The slab's free faces can set its gap. The melt's height is fixed by an assumed volume for each oxide, which the added thickness mostly repeats.", "note": "This is one small glass. Its step scatters from glass to glass by 0.6 to 1.2 V, depending on the layer, so only the mean of many is a prediction. A state's shares are as the DFT code divides it among the atoms, and another division would give other shares.", "zero_of_the_shifts": "The blank only adds HfO₂ to HfO₂, which should shift nothing, yet its vacuum step lies 0.26 ± 0.05 V from that of the stack with no layer, for an unknown cause. So the zero of these shifts is unsure by about that much, and those from the blank were mostly more negative than the measured ones. This layer's mean shift is negative from the blank and positive from the stack with no layer, so the calculation doesn't show which way it moves a threshold.", "threshold_shift_of_all_cells_V": {"mean": -0.107, "standard_error": 0.066, "cells": 125, "mean_from_the_stack_with_no_layer": 0.155}, "r2SCAN": {"vacuum_step_hafnia_less_silica_eV": -0.619, "slab_gap_eV": 2.773, "highest_filled_state_shares": {"O": 0.94, "Si": 0.0, "Hf": 0.06, "Ti": 0.0, "Nb": 0.0}, "lowest_empty_state_shares": {"O": 0.24, "Si": 0.02, "Hf": 0.01, "Ti": 0.62, "Nb": 0.11}, "threshold_shift_V": -0.38, "largest_force_left_eV_per_angstrom": 0.355, "dopants": {"Nb": {"effective_coordination_number": 4.61, "oxygen_bond_angstrom": 1.917, "share_of_its_oxygens_on_Si": 0.45, "share_of_its_oxygens_on_Hf": 0.36}, "Ti": {"effective_coordination_number": 4.27, "oxygen_bond_angstrom": 1.866, "share_of_its_oxygens_on_Si": 0.41, "share_of_its_oxygens_on_Hf": 0.56}}, "Si_O_Si_bridges": 41, "oxygens_on_one_Si": 14, "O_O_bonds": 0}, "structure_from_the_learned_potentials": {"cell_angstrom": [10.5, 10.5, 29.0], "elements": "O O Si Si Si Si O Si O O O Si O O O O O O O O Si Si Si Si O O O O O O O Si O O O O O O Si O Si O O O Si Si Si Si O O Si Si Si O O O Si O O O O O O Si Si Si O O O O O O Hf O O O Hf O Hf O O Hf Hf O Hf O O O O Hf O Hf Hf O O O O O O O O O O O O O O O O Hf O O Hf Hf O Hf O O O O Hf Hf Hf O Hf Hf Hf Hf O O O O O O Hf O O O O Hf Hf O O Hf O O O O O Ti O O O O Ti O Nb Ti O O O Ti O Ti Nb O O Ti O", "tags": "0100001111100111010100100100001000100110110110111110111110110001001100001121112222212221222111221122212121111112122221121212122112112221121121211111111111111111111111111", "positions_angstrom": [[1.488, 1.186, 6.848], [4.393, 1.327, 10.165], [5.208, 3.607, 6.192], [2.001, 6.512, 8.413], [0.108, 1.765, 7.543], [2.524, 10.424, 6.622], [0.552, 3.792, 10.918], [7.009, 0.326, 11.967], [2.118, 1.821, 10.345], [3.076, 1.479, 12.768], [6.76, 1.739, 11.273], [10.142, 4.735, 7.843], [2.964, 9.984, 8.141], [9.453, 8.397, 12.332], [4.031, 9.365, 10.118], [5.876, 0.119, 13.071], [0.076, 7.246, 5.049], [7.335, 6.763, 12.574], [6.92, 10.474, 6.061], [3.861, 9.702, 14.342], [5.449, 0.636, 6.395], [6.545, 5.991, 6.334], [4.745, 4.817, 11.61], [3.738, 6.014, 6.057], [5.057, 3.62, 7.809], [6.772, 3.742, 9.592], [7.717, 6.801, 5.578], [5.443, 2.107, 5.716], [2.614, 6.814, 5.225], [1.752, 9.341, 5.691], [2.288, 7.267, 9.812], [5.653, 4.68, 8.872], [9.348, 0.839, 7.034], [1.266, 7.563, 7.417], [8.199, 7.595, 10.172], [9.539, 5.99, 7.022], [3.376, 6.123, 7.642], [0.923, 7.89, 14.002], [9.645, 4.546, 10.744], [9.103, 8.836, 6.164], [2.94, 2.166, 14.274], [10.45, 1.814, 9.159], [10.342, 3.314, 7.062], [9.451, 9.961, 10.181], [7.061, 3.275, 11.086], [9.23, 7.217, 5.978], [3.412, 2.029, 11.27], [5.474, 9.824, 14.43], [4.789, 5.351, 10.053], [9.236, 4.59, 9.184], [0.616, 2.216, 10.576], [4.172, 0.146, 9.02], [2.743, 8.56, 10.72], [8.619, 3.502, 11.504], [9.651, 5.936, 11.512], [1.421, 9.477, 11.084], [8.61, 7.163, 11.702], [7.96, 9.428, 8.258], [8.465, 0.385, 12.687], [6.912, 9.745, 10.769], [6.523, 4.466, 5.766], [3.907, 4.44, 5.63], [3.986, 0.092, 5.875], [8.076, 9.161, 9.81], [1.427, 7.761, 5.8], [8.323, 10.082, 6.832], [6.167, 4.161, 12.066], [3.699, 3.593, 11.528], [5.176, 6.732, 5.867], [1.083, 5.178, 8.453], [6.45, 5.825, 7.985], [5.37, 0.556, 8.014], [7.74, 1.467, 19.82], [2.079, 2.544, 19.682], [7.567, 4.134, 22.129], [2.437, 1.1, 15.391], [5.906, 9.407, 18.519], [0.446, 4.956, 18.597], [7.568, 7.914, 23.508], [0.573, 6.668, 21.926], [4.068, 4.139, 22.138], [5.818, 5.25, 22.412], [4.066, 7.917, 23.514], [6.459, 3.359, 16.603], [5.818, 0.006, 22.42], [0.568, 4.138, 22.138], [9.318, 1.368, 23.9], [2.174, 8.699, 16.097], [2.317, 1.373, 23.908], [4.068, 2.669, 23.532], [5.818, 1.37, 23.898], [0.608, 6.564, 19.797], [7.517, 6.91, 19.718], [9.529, 7.92, 19.578], [2.318, 9.066, 23.945], [2.318, 3.818, 23.951], [1.294, 5.886, 16.049], [3.99, 5.338, 17.73], [9.314, 3.814, 23.95], [0.571, 9.392, 22.128], [4.06, 1.42, 21.945], [6.04, 5.505, 20.092], [2.316, 6.623, 23.891], [9.168, 6.2, 15.233], [7.566, 1.416, 21.943], [2.25, 5.378, 20.328], [1.849, 7.426, 18.521], [4.406, 3.171, 19.043], [3.144, 8.04, 12.208], [5.851, 4.477, 18.393], [9.613, 2.588, 19.509], [4.056, 6.668, 21.928], [9.205, 9.348, 18.223], [0.57, 7.916, 23.513], [5.82, 9.062, 23.94], [2.318, 0.012, 22.426], [7.568, 9.388, 22.122], [6.477, 5.474, 14.96], [9.167, 5.457, 20.251], [4.066, 9.393, 22.128], [2.257, 10.474, 16.937], [0.568, 2.669, 23.532], [3.872, 1.382, 19.821], [9.319, 6.618, 23.88], [0.594, 1.203, 19.844], [9.318, 5.249, 22.412], [2.317, 5.256, 22.417], [3.192, 7.105, 17.081], [5.793, 0.574, 20.107], [5.821, 3.815, 23.951], [5.907, 0.327, 15.656], [2.3, 0.136, 20.345], [5.816, 6.621, 23.878], [0.57, 1.42, 21.945], [7.568, 2.667, 23.528], [4.658, 8.253, 17.513], [9.336, 0.119, 20.246], [9.316, 9.059, 23.938], [3.713, 6.89, 14.982], [8.154, 4.479, 15.516], [9.319, 0.006, 22.421], [9.931, 8.569, 16.581], [7.566, 6.662, 21.924], [2.507, 4.228, 18.702], [9.519, 3.813, 16.861], [9.782, 3.775, 14.318], [0.069, 1.438, 11.92], [1.784, 3.307, 17.012], [7.713, 5.466, 18.005], [0.851, 4.081, 15.753], [1.897, 3.404, 14.34], [7.635, 0.249, 18.226], [7.574, 2.59, 14.356], [6.114, 8.332, 20.09], [0.05, 7.258, 15.531], [4.57, 5.958, 12.692], [9.401, 2.032, 13.584], [5.951, 6.637, 13.779], [3.872, 0.309, 18.093], [7.505, 8.234, 18.025], [4.469, 2.641, 14.641], [6.044, 2.158, 15.33], [0.567, 0.177, 18.056], [9.146, 4.24, 18.691], [2.79, 8.16, 14.06], [10.154, 1.061, 14.763], [7.279, 3.225, 19.148], [10.263, 9.898, 11.733], [6.093, 8.35, 14.473]]}, "structure_after_r2SCAN": {"cell_angstrom": [10.5, 10.5, 29.0], "elements": "O O Si Si Si Si O Si O O O Si O O O O O O O O Si Si Si Si O O O O O O O Si O O O O O O Si O Si O O O Si Si Si Si O O Si Si Si O O O Si O O O O O O Si Si Si O O O O O O Hf O O O Hf O Hf O O Hf Hf O Hf O O O O Hf O Hf Hf O O O O O O O O O O O O O O O O Hf O O Hf Hf O Hf O O O O Hf Hf Hf O Hf Hf Hf Hf O O O O O O Hf O O O O Hf Hf O O Hf O O O O O Ti O O O O Ti O Nb Ti O O O Ti O Ti Nb O O Ti O", "tags": "0100001111100111010100100100001000100110110110111110111110110001001100001121112222212221222111221122212121111112122221121212122112112221121121211111111111111111111111111", "positions_angstrom": [[1.488, 1.186, 6.848], [4.481, 1.381, 10.079], [5.208, 3.607, 6.192], [2.001, 6.512, 8.413], [0.108, 1.765, 7.543], [2.524, 10.424, 6.622], [0.576, 3.567, 10.892], [7.126, 0.104, 11.926], [2.173, 1.584, 10.338], [3.423, 1.167, 12.646], [6.865, 1.555, 11.281], [10.142, 4.735, 7.843], [2.964, 9.984, 8.141], [9.539, 8.108, 12.347], [4.086, 9.388, 10.099], [6.055, -0.213, 13.092], [0.076, 7.246, 5.049], [7.42, 6.352, 12.316], [6.92, 10.474, 6.061], [4.31, 8.957, 14.545], [5.449, 0.636, 6.395], [6.545, 5.991, 6.334], [4.681, 4.658, 11.598], [3.738, 6.014, 6.057], [5.057, 3.62, 7.809], [6.738, 3.7, 9.626], [7.717, 6.801, 5.578], [5.443, 2.107, 5.716], [2.614, 6.814, 5.225], [1.752, 9.341, 5.691], [2.361, 7.244, 9.804], [5.653, 4.68, 8.872], [9.348, 0.839, 7.034], [1.266, 7.563, 7.417], [8.346, 7.417, 10.063], [9.539, 5.99, 7.022], [3.376, 6.123, 7.642], [1.652, 6.822, 13.773], [9.687, 4.355, 10.715], [9.103, 8.836, 6.164], [3.234, 1.637, 14.214], [10.468, 1.686, 9.144], [10.342, 3.314, 7.062], [9.637, 9.673, 10.142], [7.049, 3.123, 11.088], [9.23, 7.217, 5.978], [3.473, 1.919, 11.226], [5.884, 9.32, 14.407], [4.773, 5.283, 10.084], [9.248, 4.472, 9.163], [0.674, 2.005, 10.546], [4.172, 0.146, 9.02], [2.898, 8.482, 10.752], [8.594, 3.425, 11.488], [9.839, 5.764, 11.42], [1.565, 9.28, 11.266], [8.725, 6.921, 11.589], [7.96, 9.428, 8.258], [8.606, 0.068, 12.57], [7.026, 9.535, 10.724], [6.523, 4.466, 5.766], [3.907, 4.44, 5.63], [3.986, 0.092, 5.875], [8.199, 8.995, 9.756], [1.427, 7.761, 5.8], [8.323, 10.082, 6.832], [6.034, 3.886, 12.082], [3.547, 3.513, 11.506], [5.176, 6.732, 5.867], [1.083, 5.178, 8.453], [6.45, 5.825, 7.985], [5.37, 0.556, 8.014], [8.433, 0.556, 19.657], [2.736, 1.632, 19.532], [8.268, 3.188, 21.962], [2.707, 0.415, 15.129], [6.67, 8.498, 18.379], [1.093, 4.086, 18.397], [8.268, 6.969, 23.341], [1.273, 5.723, 21.759], [4.768, 3.194, 21.971], [6.519, 4.305, 22.245], [4.766, 6.972, 23.347], [6.917, 2.768, 16.5], [6.518, -0.939, 22.254], [1.268, 3.193, 21.971], [10.018, 0.424, 23.734], [2.682, 7.719, 15.886], [3.017, 0.428, 23.741], [4.768, 1.724, 23.365], [6.518, 0.426, 23.731], [1.287, 5.659, 19.639], [8.245, 6.011, 19.566], [10.202, 6.997, 19.381], [3.018, 8.121, 23.778], [3.018, 2.873, 23.784], [2.094, 5.162, 16.022], [4.641, 4.533, 17.69], [10.014, 2.869, 23.783], [1.271, 8.447, 21.961], [4.76, 0.475, 21.778], [6.759, 4.614, 20.009], [3.017, 5.678, 23.724], [9.993, 5.441, 15.564], [8.267, 0.471, 21.776], [2.907, 4.461, 20.149], [2.464, 6.643, 18.415], [5.047, 2.285, 18.936], [3.579, 7.932, 12.102], [6.436, 3.601, 18.367], [10.285, 1.661, 19.411], [4.756, 5.723, 21.761], [9.912, 8.486, 18.054], [1.27, 6.971, 23.346], [6.52, 8.116, 23.773], [3.018, -0.934, 22.259], [8.268, 8.443, 21.955], [7.193, 5.08, 14.851], [9.852, 4.526, 20.096], [4.766, 8.448, 21.961], [2.854, 9.642, 16.574], [1.268, 1.724, 23.366], [4.517, 0.453, 19.615], [10.019, 5.674, 23.713], [1.305, 0.254, 19.676], [10.018, 4.304, 22.245], [3.018, 4.311, 22.25], [3.846, 6.289, 17.026], [6.46, -0.36, 19.862], [6.521, 2.87, 23.784], [6.367, -0.2, 15.627], [2.994, -0.803, 20.172], [6.516, 5.676, 23.712], [1.27, 0.476, 21.778], [8.268, 1.722, 23.362], [5.202, 7.592, 17.447], [10.034, -0.82, 20.06], [10.017, 8.114, 23.771], [4.625, 6.267, 15.017], [8.644, 3.949, 15.699], [10.02, -0.94, 22.254], [10.6, 7.966, 16.301], [8.266, 5.717, 21.757], [3.154, 3.309, 18.547], [10.077, 2.89, 16.792], [10.095, 3.275, 14.322], [0.161, 1.18, 11.846], [2.404, 2.527, 16.828], [8.344, 4.588, 17.831], [1.309, 3.459, 15.81], [2.16, 2.843, 14.26], [8.368, -0.632, 18.046], [7.82, 2.12, 14.212], [6.846, 7.407, 19.933], [0.873, 6.573, 15.479], [4.567, 5.785, 12.744], [9.639, 1.611, 13.566], [6.327, 6.178, 13.83], [4.308, -0.329, 17.782], [8.211, 7.332, 17.831], [4.734, 2.094, 14.7], [6.384, 1.615, 15.224], [1.276, -0.694, 17.86], [9.792, 3.28, 18.606], [3.452, 7.272, 13.879], [10.387, 0.466, 14.604], [7.948, 2.315, 18.98], [10.345, 9.62, 11.757], [6.682, 7.929, 14.31]]}, "run_times": ["melt and quench of 2 cells with the learned potential PET-MAD, 64 runs (169 atoms): 2,472 to 5,498 s each on 4 vCPUs (AMD EPYC, Intel Xeon).", "r²SCAN relaxation, 127 runs (169 atoms): 113 to 826 s each on 16 vCPUs (AMD EPYC, Intel Xeon).", "HSE06 single point, 4 runs (169 atoms): 507 to 950 s each on 16 vCPUs (AMD EPYC, Intel Xeon)."]}